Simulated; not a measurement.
{"formula": "Mg2(PO4)(OH)", "space_group": "Pnma", "property": "lattice thermal conductivity", "of": {"temperature_K": 300}, "method": {"name": "the phonons' Boltzmann equation with three-phonon, four-phonon and isotope scattering, and wave-like tunnelling between branches, on forces from r²SCAN", "program": "The DFT code, and phono3py 4.13, with our own scripts for the force constants, the four-phonon rates and the isotopes' scattering", "known_error": "In our test of r²SCAN near 300 K on 44 crystals that are bonded in three dimensions, it lay typically 13% above single crystals' measured values and 50% above polycrystals', and one in ten was off by a factor of 2. None of those was a metal or a magnet, or held hydrogen. Our first tests had four-phonon rates from the quartic constants alone. With this record's method, on r²SCAN's or r²SCAN+rVV10's forces from the DFT code, 68 crystals' conductivities near 300 K lay a median of 12% above their measured values, and missed them by a factor of 1.3 on average. Most of those have no molecular ion."}, "notes": ["The crystal is taken as perfectly ordered, and any mixing of its elements on one kind of site, as in a solid solution, would usually lower the conductivity, and greatly if their masses differ widely.", "The conductivity is a mean over directions, for the perfect lattice as it is at 0 K, whether or not that survives to this temperature.", "The force constants were fitted to the forces in 40 randomly displaced supercells, with Born charges found by perturbation theory with r²SCAN.", "The strongest bonds set the cubic forces' share, which says little of a loosely held atom.", "The carriers' medians are weighted by the heat that each mode carries, and that of the free path needn't be the product of the other two. These medians follow whichever modes still carry the heat, so more scattering can raise them.", "Branches are counted from the lowest at each wavevector.", "The phonons' mesh has 125 wavevectors, and a listed mode's share of the heat is that of all its equivalent wavevectors together. The modes nearest Γ also stand for the longer waves that the mesh misses, so their shares, and those of the lowest frequencies, depend on the mesh.", "Tunnelling between branches is in the conductivity, and is left out of the shares of the heat and of the medians.", "Hydrogen's zero-point motion is large, and its effect on the force constants is left out. In our test, r²SCAN gave LiH 1.5 times its measured conductivity, and NaH 3 times a pressed pellet's.", "An element's sites are numbered in the order in which the structure lists them.", "Wavevectors q are in the reciprocal axes of the conventional cell.", "The remaining notes are on the crystal's structure and ground state.", "A real form can lie above another if it is made at high pressure or temperature. DFT can also misrank two forms, as r²SCAN puts rutile above anatase, and hcp Co above bcc.", "The gap in r²SCAN is typically 20 to 30% too narrow, by our tests."], "caution": "Some of these results are doubtful; see the notes after them.", "values": {"conductivity_W_per_m_K": null, "conductivity_by_axis_W_per_m_K": null, "isotopically_pure_conductivity_W_per_m_K": null, "conductivity_in_100_nm_grains_W_per_m_K": 4.6, "frequency_below_which_heat_is_carried_in_100_nm_grains_cm-1": {"50%": 102, "90%": 285}, "percent_of_heat_by_the_lowest_three_branches_in_100_nm_grains": 49, "lattice_thermal_diffusivity_mm2_per_s": null, "isochoric_heat_capacity_MJ_per_m3_K": 2.51, "heat_carriers": null, "frequency_below_which_heat_is_carried_cm-1": {"50%": 86, "90%": 257}, "percent_of_heat_by_frequency_cm-1": {"0 to 50": 15, "50 to 100": 44, "100 to 150": 18, "150 to 200": 6, "200 to 250": 6, "250 to 300": 4, "300 to 350": 2, "over 350": 4}, "percent_of_heat_by_branch": {"1": 28, "2": 21, "3": 11, "4": 10, "5": 1, "6": 1, "7 to 108": 28}, "modes_that_carry_the_most_heat": [{"branch": 1, "at": "q = (0, 1/5, 0)", "equivalent_wavevectors": 2, "frequency_cm-1": 49, "speed_km_per_s": 4.4, "lifetime_ps": 33, "percent_of_heat": 4.5}, {"branch": 1, "at": "q = (0, 0, 1/5)", "equivalent_wavevectors": 2, "frequency_cm-1": 39, "speed_km_per_s": 4.0, "lifetime_ps": 48, "percent_of_heat": 4.1}, {"branch": 3, "at": "q = (1/5, 0, 0)", "equivalent_wavevectors": 2, "frequency_cm-1": 65, "speed_km_per_s": 7.7, "lifetime_ps": 12, "percent_of_heat": 3.1}, {"branch": 2, "at": "q = (0, 1/5, 0)", "equivalent_wavevectors": 2, "frequency_cm-1": 52, "speed_km_per_s": 4.7, "lifetime_ps": 20, "percent_of_heat": 3.1}, {"branch": 1, "at": "q = (1/5, 0, 0)", "equivalent_wavevectors": 2, "frequency_cm-1": 37, "speed_km_per_s": 4.5, "lifetime_ps": 32, "percent_of_heat": 3.0}, {"branch": 2, "at": "q = (1/5, 0, 1/5)", "equivalent_wavevectors": 4, "frequency_cm-1": 53, "speed_km_per_s": 4.0, "lifetime_ps": 20, "percent_of_heat": 2.8}, {"branch": 1, "at": "q = (1/5, 1/5, 1/5)", "equivalent_wavevectors": 8, "frequency_cm-1": 69, "speed_km_per_s": 3.9, "lifetime_ps": 9.9, "percent_of_heat": 2.7}, {"branch": 3, "at": "q = (0, 0, 1/5)", "equivalent_wavevectors": 2, "frequency_cm-1": 68, "speed_km_per_s": 7.0, "lifetime_ps": 10, "percent_of_heat": 2.7}], "heat_capacity_weighted_anharmonic_linewidth_percent_of_frequency": 1.6, "cubic_forces_at_classical_thermal_displacements_percent_of_harmonic": 14, "four_phonon_percent_of_heat_carrying_phonons_scattering": null, "tunnelling_percent_of_conductivity": null}, "structure": {"cell": {"a": 8.24, "b": 6.137, "c": 7.391}, "sites": [["Mg", "4a", 0, 0, 0], ["Mg", "4c", 0.177, 0.25, 0.4226], ["H", "4c", 0.4479, 0.25, 0.2348], ["P", "4c", 0.3237, 0.25, 0.8331], ["O", "4c", 0.0413, 0.25, 0.186], ["O", "4c", 0.3651, 0.25, 0.6268], ["O", "4c", 0.4803, 0.25, 0.9387], ["O", "8d", 0.2218, 0.0456, 0.8754]], "relaxed_in": "r²SCAN", "starting_structure": "a calculated one from the Materials Project"}, "ground_state": {"method": "r²SCAN", "program": "dft", "energy_above_hull_meV_per_atom": 6, "magnetic_order": "none"}, "notes_on_the_results": {"notes": ["The isotopes' scattering is by Tamura's formula, with each atom's density of modes from our own sum over 9,259 wavevectors, in place of phono3py's widths.", "The four-phonon rates are our own sum of the golden rule. Beside the quartic constants, their amplitude has the cubic ones in second order, which cancel much of the quartic term where stiff bonds swing.", "Resonances, which the three-phonon rates already count, are subtracted from the four-phonon ones, and a rate that then falls below zero is set to zero.", "The values by direction aren't settled, since the mesh of phonons is too coarse for them.", "The bulk crystal's mean conductivity isn't settled, since in the relaxation-time approximation it changes by 11% between a coarser mesh of phonons and this one. That goes for the figures that rest on it too, and the value in grains and the shares of the heat are only rough.", "The conductivity would be 7% higher without four-phonon scattering, and unchanged in the relaxation-time approximation.", "Our own correction for the longest sound waves, which phono3py's mesh samples poorly, gives 17% of the conductivity.", "The grains' walls are taken to scatter every phonon. The conductivity in grains includes 0.57 W/(m K) of tunnelling, which was calculated again with the walls' scattering added to the modes' widths.", "Tunnelling isn't calculated again for the mean values without four-phonon scattering and with one isotope of each element, but is held at 0.56 W/(m K).", "By the fitted force constants, the lowest optical mode at Γ is 71 cm⁻¹, with 84% of its kinetic energy on O (55% on O3 and 24% on O4); and the lowest mode of the waves that double the cell, at q = (0, 0, 1/2), is 74 cm⁻¹, moving the atoms mostly along b, with 70% of its kinetic energy on O (38% on O3 and 23% on O4), 15% on P and 14% on Mg. A mode can be low because its atoms are heavy, so these shares needn't show which atom is held most loosely.", "A separate calculation of its harmonic spectrum, by frozen waves, found no imaginary mode at its own wavevectors.", "The remaining notes are on the crystal's structure and ground state.", "The crystal lies 6 meV per atom above another structure of this formula, one built by analogy with a form of Zn₂HPO₅, in space group Pnnm."]}, "run_times": {"this_property": ["Drawing of randomly displaced supercells: 4 s on 4 vCPUs (AMD EPYC).", "r²SCAN single point, 44 runs: from 8 s (108 atoms, 4 k-points) to 42 s (180 atoms, 2×2×2 k-mesh) on 16 vCPUs, summing to 11 min.", "r²SCAN DFPT permittivity and Born charges with their ground state (36 atoms, 24 k-points, further k-points of its own for the field's response): 19 s on 16 vCPUs (AMD EPYC).", "phono3py and our own script, phonon Boltzmann transport with three-phonon scattering and randomly sampled four-phonon processes, after a fit of force constants to given forces (36 atoms, 125 three-phonon q-points): 30 min on 16 vCPUs (AMD EPYC).", "Together these used 11 vCPU-hours."]}}